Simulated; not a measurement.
{"case": "Cl as an interstitial at the interface of Si₀.₅Ge₀.₅ on Si(111)", "method": "The results below are calculated by density functional theory, and not measured. Each follows the name of its functional. The learned potential PET-MAD relaxed 224 starting structures. From its lowest, the roomiest holes and displacements of the best, r²SCAN in our DFT code (PAW, 500 eV, Gaussian smearing of 0.1 eV) relaxed 38 to 0.02 eV/Å on a shifted 3×3 k-mesh, and gave the listed sites' values on 9×9. The cell keeps the clean superlattice's size. HSE06, also in our DFT code, ran on the whole cell at r²SCAN's structures. Its value is its difference from r²SCAN on 3×3, added to r²SCAN's. Taking that on 2×2 instead moves the energies and shifts that are given by up to 0.01 eV. For 2 of HSE06's sites our DFT code warned that a state with a gap or unpaired electrons might lie lower, which wasn't pursued. Band edges are the bulk crystal's in the same functional, placed in the cell by the potential at its atoms. For the lower density, only each region's lowest site, and any undistorted rival of a distorted one, were relaxed again by r²SCAN in a wider cell, with spin where they had it and values on 4×4. The meshes leave a change of under about 0.03 eV between the densities unresolved. A site has spin only where a moment is given. Nothing has spin–orbit coupling.", "check_against_measurements": "Eight partition energies, of B, P and As between Si or Ge and SiGe and of Be and Zn at junctions on GaAs and InP, were compared with values worked out from measured concentrations, after scaling to the measured alloy where that differed. r²SCAN had the preferred side right in all eight and missed them by 0.05 eV (root mean square), and HSE06 by 0.07 eV, against 0.12 eV for guessing no preference. Arsenic was tested only against Ge, and the values on Si are means over two ordered alloys, of which that with 25% Ge gave P no preference. No measurement tested the segregation energies to the interface itself, the shifts, the offsets, any interstitial, any other dopant or host, or any other sort of junction.", "numerical_checks": "In 13 cases at such junctions, r²SCAN single points in VASP came within 0.02 eV of our DFT code's for one segregation energy each and any shift, and a finer k-mesh moved those by up to 0.02 eV. A longer search found no lower site for that energy. In eight more, with Li, Na, Cu, Br, Tl, Pb, Sc and Cd, r²SCAN in VASP came within 0.03 eV.", "limits": "This is one ordered interface at 0 K, with one dopant atom in each cell. It has no steps, dislocations, vacancies, clusters or second phases, which can dominate a real sample, and nothing tests whether so much of the dopant would dissolve.", "interface": "Calculated figures here are r²SCAN's, unless another method is named. The cell is a coherent (111) superlattice of 28 Å of Si and 29 Å of Si₀.₅Ge₀.₅, in the diamond structure, at r²SCAN's lattice constant of Si (a = 5.444 Å). The Si₀.₅Ge₀.₅ is compressed by 1.9% in the plane. The Si₀.₅Ge₀.₅ is an ordered stand-in for the random alloy, in which every atom has two Ge and two Si neighbours. The interfaces lie between bilayers. The atoms and the period were relaxed in r²SCAN from the ideal lattice's sites. No intermixed or stepped interface was tried, and there are no dislocations.", "definitions": "The segregation energy is that of the cell with Cl on the lowest site found at the interface, less that with it on the lowest found in one side's interior, both as an interstitial. It is negative where the dopant prefers the interface, which reaches from about 3.1 Å under the boundary to 3.2 Å over it. The boundary is the height at which Si, below, meets Si₀.₅Ge₀.₅. The energies in sites count from that lowest site at the interface. Every cell is neutral and has one dopant, so in an interior too the dopants form a sheet. Its carriers can pass to the other side, 1 to 2 nm away, so that reference isn't a bulk crystal's at a set Fermi level. The shift is the rise that the dopant gives to the bands of Si₀.₅Ge₀.₅ against those of Si, from the electrostatic potential at each side's deep atoms, followed along its slope to the boundary. Only one of the cell's two interfaces is doped. An offset is the edge of Si₀.₅Ge₀.₅ less that of Si. It wasn't tried in place of Si or Ge, where it may lie lower.", "warnings": ["The alloy is one ordered arrangement. In r²SCAN two such alloys on Si departed from a steady trend with Ge by about 0.1 eV in the conduction offset and 0.06 eV in donors' energies, so smaller values needn't have a random alloy's sign."], "dopant_density_in_1e14_per_cm2": 1.95, "segregation_energy_eV": {"from the interior of Si": {"r2SCAN": -0.23, "HSE06": -0.23}, "from the interior of Si₀.₅Ge₀.₅": {"r2SCAN": 0.03, "HSE06": 0.03}}, "band_offset_shift_eV": {"r2SCAN": null, "HSE06": null}, "lowest_site_at_the_interface": {"relaxed_in": "r2SCAN", "place": "the interface", "sort": "as an interstitial", "height_over_the_boundary_A": 3.2, "neighbours": "2 Si at 2.19 Å", "largest_move_of_another_atom_A": 0.7}, "partition_energy_eV": {"inside Si₀.₅Ge₀.₅ less inside Si": {"r2SCAN": -0.26, "HSE06": -0.26}}, "band_offsets_eV": {"r2SCAN": {"clean": {"valence": 0.41, "conduction": 0.07}}, "HSE06": {"clean": {"valence": 0.45, "conduction": 0.04}}}, "at_a_lower_density_in_r2SCAN": {"dopant_density_in_1e14_per_cm2": 0.65, "segregation_energy_eV": {"from the interior of Si": -0.33, "from the interior of Si₀.₅Ge₀.₅": 0.06}, "band_offset_shift_eV": null, "neighbours_at_the_interface": "2 Si at 2.15 Å"}, "sites": [{"relaxed_in": "r2SCAN", "place": "the interior of Si", "sort": "as an interstitial", "height_over_the_boundary_A": -15.7, "neighbours": "2 Si at 2.18 to 2.19 Å", "largest_move_of_another_atom_A": 0.7, "counts_as_the_interface": false, "energy_eV": {"r2SCAN": 0.23, "HSE06": 0.23}}, {"relaxed_in": "r2SCAN", "place": "the interface", "sort": "as an interstitial", "height_over_the_boundary_A": 0.0, "neighbours": "2 Si at 2.18 to 2.20 Å", "largest_move_of_another_atom_A": 0.7, "counts_as_the_interface": true, "energy_eV": {"r2SCAN": 0.09}, "band_offset_shift_eV": {"r2SCAN": null}}, {"relaxed_in": "r2SCAN", "place": "the interface", "sort": "as an interstitial", "height_over_the_boundary_A": 3.2, "neighbours": "2 Si at 2.19 to 2.20 Å", "largest_move_of_another_atom_A": 0.8, "counts_as_the_interface": true, "energy_eV": {"r2SCAN": 0.05}, "band_offset_shift_eV": {"r2SCAN": null}}, {"relaxed_in": "r2SCAN", "place": "the interface", "sort": "as an interstitial", "height_over_the_boundary_A": 3.2, "neighbours": "2 Si at 2.18 to 2.20 Å", "largest_move_of_another_atom_A": 0.7, "counts_as_the_interface": true, "energy_eV": {"r2SCAN": 0.02, "HSE06": 0.02}, "band_offset_shift_eV": {"r2SCAN": null, "HSE06": null}}, {"relaxed_in": "r2SCAN", "place": "the interface", "sort": "as an interstitial", "height_over_the_boundary_A": 3.2, "neighbours": "2 Si at 2.19 Å", "largest_move_of_another_atom_A": 0.7, "counts_as_the_interface": true, "energy_eV": {"r2SCAN": 0.0, "HSE06": 0.0}, "band_offset_shift_eV": {"r2SCAN": null, "HSE06": null}}, {"relaxed_in": "r2SCAN", "place": "the interior of Si₀.₅Ge₀.₅", "sort": "as an interstitial", "height_over_the_boundary_A": 12.9, "neighbours": "2 Si at 2.18 to 2.20 Å", "largest_move_of_another_atom_A": 0.7, "counts_as_the_interface": false, "energy_eV": {"r2SCAN": -0.03}}, {"relaxed_in": "r2SCAN", "place": "the interior of Si₀.₅Ge₀.₅", "sort": "as an interstitial", "height_over_the_boundary_A": 16.1, "neighbours": "2 Si at 2.18 to 2.20 Å", "largest_move_of_another_atom_A": 0.7, "counts_as_the_interface": false, "energy_eV": {"r2SCAN": -0.03, "HSE06": -0.03}}], "change_in_an_electrons_potential_energy": {"about": "In r²SCAN, with the dopant on that lowest site: the median over the other atoms in slices of 4 Å, against the deep atoms of Si.", "height_over_the_boundary_A": [-27, -22, -17, -14, -10, -6, -2, 2, 6, 10, 15, 18, 22, 26], "eV": [-0.02, 0.01, 0.02, 0.01, -0.01, -0.07, -0.24, -0.47, -0.47, -0.25, -0.18, -0.13, -0.09, -0.05]}, "why_null": ["For r²SCAN's shift, HSE06's shift, the lower density's shift and a shift in sites: the doped cell has a partly filled band or bent bands, so that the shift depends on where it's read."], "structures": {"about": "Cartesian positions in Å, both relaxed in r²SCAN. The doped one has the lowest site at the interface, and began from PET-MAD's relaxed structure. Atoms count from 1.", "cell": [[7.6995, 0.0, 0.0], [-3.8497, 6.668, 0.0], [0.0, 0.0, 57.3353]], "boundary_z": 27.82, "clean": ["Si 3.849 0.006 0.681", "Si -1.934 3.334 0.719", "Si 1.935 3.334 0.684", "Si 0.000 -0.005 0.722", "Si 0.005 2.226 1.476", "Si -1.918 5.559 1.490", "Si 1.918 5.554 1.479", "Si 3.846 2.219 1.494", "Si 0.002 2.225 3.837", "Si -1.921 5.558 3.847", "Si 1.920 5.555 3.838", "Si 3.847 2.220 3.849", "Si 1.923 1.111 4.634", "Si 5.777 1.110 4.624", "Si 3.849 4.446 4.624", "Si 0.001 4.444 4.634", "Si 1.923 1.111 6.990", "Si 5.776 1.111 6.983", "Si 3.849 4.446 6.983", "Si 0.000 4.444 6.989", "Si 3.850 0.000 7.771", "Si -1.926 3.333 7.771", "Si 1.926 3.334 7.774", "Si -0.001 -0.001 7.773", "Si 3.849 0.000 10.129", "Si -1.926 3.333 10.129", "Si 1.925 3.334 10.131", "Si -0.001 -0.001 10.130", "Si -0.001 2.222 10.915", "Si -1.925 5.556 10.915", "Si 1.924 5.556 10.916", "Si 3.849 2.222 10.916", "Si -0.001 2.222 13.273", "Si -1.926 5.556 13.273", "Si 1.924 5.556 13.273", "Si 3.849 2.222 13.273", "Si 1.924 1.111 14.059", "Si 5.774 1.111 14.059", "Si 3.849 4.445 14.059", "Si -0.001 4.445 14.059", "Si 1.924 1.111 16.417", "Si 5.773 1.111 16.415", "Si 3.848 4.445 16.417", "Si -0.001 4.445 16.416", "Si 3.849 -0.001 17.203", "Si -1.925 3.333 17.201", "Si 1.923 3.334 17.203", "Si -0.002 0.000 17.202", "Si 3.849 -0.001 19.561", "Si -1.926 3.333 19.558", "Si 1.922 3.334 19.561", "Si -0.003 0.000 19.558", "Si -0.002 2.221 20.348", "Si -1.928 5.556 20.342", "Si 1.925 5.556 20.349", "Si 3.849 2.223 20.343", "Si -0.003 2.221 22.707", "Si -1.929 5.556 22.698", "Si 1.925 5.557 22.708", "Si 3.849 2.224 22.698", "Si 1.928 1.109 23.485", "Si 5.769 1.112 23.493", "Si 3.851 4.442 23.494", "Si -0.004 4.447 23.483", "Si 1.929 1.109 25.842", "Si 5.766 1.114 25.853", "Si 3.852 4.442 25.856", "Si -0.006 4.449 25.838", "Si 3.848 -0.005 26.650", "Si -1.917 3.334 26.647", "Si 1.914 3.334 26.613", "Si -0.001 0.005 26.610", "Si 3.831 -0.016 29.013", "Si -1.897 3.345 29.009", "Ge 1.891 3.325 29.007", "Ge 0.019 0.018 29.002", "Si -0.025 2.229 29.863", "Si -1.913 5.544 29.814", "Ge 1.910 5.573 29.867", "Ge 3.872 2.216 29.812", "Si -0.023 2.210 32.226", "Ge -1.953 5.546 32.211", "Si 1.948 5.569 32.261", "Ge 3.871 2.238 32.247", "Ge 1.904 1.124 33.081", "Si 5.791 1.102 33.052", "Si 3.832 4.455 33.085", "Ge 0.017 4.436 33.043", "Si 1.944 1.122 35.480", "Ge 5.750 1.103 35.447", "Si 3.831 4.435 35.451", "Ge 0.018 4.459 35.477", "Si 3.830 0.011 36.308", "Ge -1.947 3.348 36.316", "Si 1.943 3.324 36.272", "Ge 0.019 -0.010 36.275", "Si 3.829 -0.010 38.675", "Si -1.906 3.345 38.712", "Ge 1.901 3.325 38.669", "Ge 0.019 0.013 38.708", "Si -0.018 2.234 39.535", "Si -1.905 5.547 39.502", "Ge 1.901 5.570 39.541", "Ge 3.868 2.212 39.504", "Si -0.020 2.213 41.903", "Ge -1.947 5.548 41.898", "Si 1.943 5.567 41.938", "Ge 3.868 2.235 41.936", "Ge 1.901 1.125 42.769", "Si 5.795 1.101 42.729", "Si 3.832 4.457 42.762", "Ge 0.018 4.434 42.732", "Si 1.943 1.122 45.165", "Ge 5.753 1.102 45.126", "Si 3.831 4.436 45.129", "Ge 0.019 4.457 45.165", "Si 3.831 0.012 45.989", "Ge -1.949 3.347 45.998", "Si 1.946 3.323 45.955", "Ge 0.019 -0.012 45.961", "Si 3.830 -0.009 48.356", "Si -1.907 3.344 48.395", "Ge 1.905 3.324 48.351", "Ge 0.020 0.011 48.393", "Si -0.016 2.235 49.214", "Si -1.903 5.546 49.187", "Ge 1.900 5.569 49.220", "Ge 3.868 2.210 49.191", "Si -0.018 2.214 51.580", "Ge -1.943 5.547 51.586", "Si 1.942 5.566 51.615", "Ge 3.868 2.233 51.625", "Ge 1.897 1.125 52.456", "Si 5.800 1.098 52.406", "Si 3.830 4.459 52.439", "Ge 0.023 4.431 52.422", "Si 1.938 1.123 54.853", "Ge 5.762 1.098 54.800", "Si 3.825 4.440 54.803", "Ge 0.024 4.452 54.857", "Si 3.834 0.016 55.653", "Ge -1.958 3.345 55.661", "Si 1.955 3.322 55.658", "Ge 0.020 -0.018 55.666"], "doped": ["Si 3.844 0.007 0.694", "Si -1.939 3.335 0.731", "Si 1.930 3.335 0.698", "Si -0.005 -0.004 0.735", "Si 0.000 2.227 1.477", "Si -1.923 5.560 1.492", "Si 1.914 5.556 1.480", "Si 3.842 2.220 1.496", "Si -0.002 2.228 3.828", "Si -1.925 5.561 3.837", "Si 1.916 5.558 3.829", "Si 3.843 2.223 3.840", "Si 1.918 1.114 4.612", "Si 5.772 1.113 4.603", "Si 3.845 4.449 4.602", "Si -0.004 4.447 4.612", "Si 1.919 1.115 6.958", "Si 5.771 1.115 6.952", "Si 3.844 4.450 6.950", "Si -0.004 4.449 6.958", "Si 3.846 0.004 7.728", "Si -1.931 3.338 7.726", "Si 1.922 3.338 7.728", "Si -0.005 0.003 7.729", "Si 3.845 0.006 10.076", "Si -1.931 3.339 10.074", "Si 1.921 3.340 10.074", "Si -0.005 0.004 10.075", "Si -0.004 2.228 10.844", "Si -1.930 5.562 10.850", "Si 1.921 5.561 10.850", "Si 3.845 2.228 10.851", "Si -0.004 2.229 13.189", "Si -1.931 5.563 13.198", "Si 1.921 5.562 13.196", "Si 3.844 2.230 13.197", "Si 1.919 1.119 13.969", "Si 5.773 1.119 13.963", "Si 3.845 4.451 13.976", "Si -0.004 4.449 13.967", "Si 1.918 1.121 16.317", "Si 5.774 1.121 16.307", "Si 3.844 4.453 16.325", "Si -0.004 4.449 16.312", "Si 3.849 0.007 17.070", "Si -1.927 3.339 17.091", "Si 1.918 3.341 17.100", "Si -0.006 0.010 17.094", "Si 3.853 0.008 19.409", "Si -1.925 3.339 19.439", "Si 1.917 3.342 19.451", "Si -0.006 0.013 19.442", "Si -0.005 2.230 20.236", "Si -1.917 5.571 20.182", "Si 1.916 5.571 20.214", "Si 3.848 2.220 20.198", "Si -0.007 2.231 22.593", "Si -1.910 5.578 22.519", "Si 1.914 5.575 22.564", "Si 3.848 2.216 22.541", "Si 1.930 1.112 23.344", "Si 5.761 1.122 23.369", "Si 3.868 4.453 23.234", "Si -0.011 4.465 23.345", "Si 1.930 1.110 25.701", "Si 5.756 1.119 25.734", "Si 3.894 4.451 25.548", "Si -0.008 4.473 25.701", "Si 3.840 0.004 26.545", "Si -1.941 3.363 26.482", "Si 1.982 3.378 26.312", "Si -0.004 -0.044 26.392", "Si 3.805 0.001 28.926", "Si -2.023 3.439 28.856", "Ge 1.991 3.424 28.669", "Ge -0.032 -0.090 28.777", "Si -0.055 2.260 28.972", "Si -1.936 5.597 29.790", "Ge 1.862 5.569 29.816", "Ge 3.831 2.222 29.764", "Si -0.048 2.175 33.112", "Ge -1.997 5.552 32.249", "Si 1.920 5.518 32.266", "Ge 3.839 2.230 32.271", "Ge 2.023 1.032 33.405", "Si 5.675 1.005 33.180", "Si 3.805 4.438 33.147", "Ge -0.023 4.531 33.257", "Si 2.015 1.077 35.765", "Ge 5.714 1.072 35.594", "Si 3.820 4.426 35.531", "Ge 0.015 4.507 35.685", "Si 3.872 -0.003 36.613", "Ge -1.960 3.341 36.418", "Si 1.951 3.326 36.403", "Ge 0.015 -0.031 36.395", "Si 3.851 -0.023 38.931", "Si -1.914 3.336 38.823", "Ge 1.906 3.323 38.800", "Ge 0.015 -0.003 38.832", "Si -0.023 2.226 39.639", "Si -1.915 5.528 39.640", "Ge 1.930 5.547 39.716", "Ge 3.870 2.221 39.657", "Si -0.022 2.206 42.004", "Ge -1.958 5.533 42.026", "Si 1.957 5.553 42.093", "Ge 3.869 2.238 42.075", "Ge 1.897 1.117 42.871", "Si 5.798 1.097 42.842", "Si 3.837 4.448 42.911", "Ge 0.016 4.423 42.841", "Si 1.939 1.116 45.261", "Ge 5.754 1.098 45.229", "Si 3.832 4.429 45.257", "Ge 0.016 4.449 45.266", "Si 3.828 0.007 46.073", "Ge -1.946 3.339 46.100", "Si 1.941 3.315 46.051", "Ge 0.019 -0.014 46.059", "Si 3.826 -0.013 48.431", "Si -1.907 3.339 48.483", "Ge 1.900 3.317 48.435", "Ge 0.018 0.009 48.479", "Si -0.019 2.230 49.292", "Si -1.904 5.543 49.258", "Ge 1.896 5.565 49.287", "Ge 3.866 2.205 49.261", "Si -0.021 2.212 51.644", "Ge -1.946 5.545 51.645", "Si 1.937 5.564 51.671", "Ge 3.865 2.229 51.684", "Ge 1.894 1.123 52.505", "Si 5.796 1.095 52.455", "Si 3.825 4.458 52.484", "Ge 0.020 4.429 52.471", "Si 1.934 1.122 54.890", "Ge 5.758 1.096 54.837", "Si 3.821 4.440 54.836", "Ge 0.020 4.452 54.894", "Si 3.830 0.016 55.679", "Ge -1.963 3.345 55.684", "Si 1.951 3.322 55.683", "Ge 0.016 -0.018 55.690", "Cl 0.659 2.204 31.039"]}, "run_times": ["r²SCAN relaxation in our DFT code, 46 runs (144 to 145 atoms): 94 to 549 s each on 16 vCPUs (AMD EPYC).", "search of the dopant's sites with the learned potential PET-MAD (144 atoms): 521 s on 16 vCPUs (AMD EPYC).", "r²SCAN single point in our DFT code, 17 runs (144 to 145 atoms): 30 to 188 s each on 16 vCPUs (AMD EPYC).", "r²SCAN single point in our DFT code, 8 runs (144 to 145 atoms): 152 to 308 s each on 32 vCPUs (AMD EPYC).", "HSE06 single point in our DFT code, 5 runs (144 to 145 atoms): 124 to 200 s each on 32 vCPUs (AMD EPYC).", "HSE06 single point in our DFT code, 5 runs (144 to 145 atoms): 98 to 128 s each on 16 vCPUs (AMD EPYC).", "r²SCAN relaxation in our DFT code, 4 runs (432 to 433 atoms): 217 to 606 s each on 32 vCPUs (AMD EPYC).", "r²SCAN single point in our DFT code, 4 runs (432 to 433 atoms): 240 to 724 s each on 60 vCPUs (AMD EPYC, Intel Xeon).", "r²SCAN band edges of a bulk crystal in our DFT code, 4 runs (2 to 8 atoms): 4 to 33 s each on 16 vCPUs (AMD EPYC).", "HSE06 band edges of a bulk crystal in our DFT code, 2 runs (2 to 8 atoms): 6 to 48 s each on 16 vCPUs (AMD EPYC)."]}